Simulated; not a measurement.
{"formula": "Rh2MnAl", "space_group": "Fm-3m", "property": "vacancy", "of": {"defect": "Mn vacancy", "charge": 0}, "method": {"name": "r²SCAN supercell, relaxed in a fixed cell", "program": "dft", "known_error": "In 25 pure metals the vacancy's energy was 0.3 eV from the measured one on average and up to 1.1 eV off; no alloy or metallic compound was checked, and of magnetic compounds only two oxides, whose O vacancies were 0.3 and 0.9 eV too high."}, "notes": ["It is in an antiferromagnetic supercell of 56 atoms that repeats every 9.5 Å.", "In the compound the chemical potential of Mn is at most its element's, and wherever it is lower, the vacancy costs less by as much.", "The remaining notes are on the crystal's structure and ground state.", "r²SCAN can give a metal moments that are too large, or that the real one lacks, and can choose the wrong order."], "values": {"formation_energy_with_its_atom_put_in_its_element_eV": 2.35, "the_same_with_no_atom_moved_eV": 2.5, "element_as": "antiferromagnetic δ-Mn (space group Im-3m, lower in r²SCAN than its usual form)", "change_of_net_moment_muB": 4.7}, "structure": {"cell": {"a": 6.013}, "sites": [["Rh", "8c", 0.25, 0.25, 0.25], ["Mn", "4a", 0, 0, 0], ["Al", "4b", 0.5, 0.5, 0.5]], "relaxed_in": "r²SCAN", "starting_structure": "a calculated one from the Materials Project"}, "ground_state": {"method": "r²SCAN", "program": "dft", "energy_above_hull_meV_per_atom": 0, "magnetic_order": "antiferromagnetic"}, "notes_on_the_results": {"notes": ["Relaxing moves the nearest atoms: 8 Rh by 0.05 Å inwards; 6 Al by 0.01 Å inwards.", "A learned potential (PET-OMat) gave DFT its first guess, and found no other low minimum by pushing the atoms around this vacancy."]}, "run_times": {"this_property": ["The learned potential PET-OMat, relaxations of a supercell with a vacancy (55 atoms, 1 defect position): 33 s on 16 vCPUs (AMD EPYC).", "r²SCAN relaxation in a fixed cell, 2 runs (3×3×3 k-mesh, spin-polarised, 4 steps): 31 s (55 atoms) and 39 s (56 atoms) on 16 vCPUs (AMD EPYC).", "r²SCAN single point, 3 runs (spin-polarised): from 12 s (8 atoms, 1,225 k-points) to 98 s (55 atoms, 175 k-points) on 16 vCPUs (AMD EPYC), summing to 2.2 min.", "r²SCAN single point (8 atoms, 189 k-points, spin-polarised): 12 s on 4 vCPUs (AMD EPYC).", "Together these used 63 vCPU-minutes.", "Its runs, timed or not, include those on the perfect crystal, but not any shared ones behind its element's energy."]}}